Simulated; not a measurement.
{"material": "amorphous B₃₅C₂₈N₂₇H₁₀ at 2.895 g/cm³", "family": "covalent amorphous films", "design": {"base": "B", "second": "N", "second_percent": 27, "third": "H", "third_percent": 10, "fourth": "C", "fourth_percent": 28, "packing": 89}, "nominal_atomic_percent": {"B": 35.0, "C": 28.0, "H": 10.0, "N": 27.0}, "method": "One cell of this glass, which learned potentials quenched from the melt and DFT then relaxed. One cell's values scatter about the glass's. Springs hindered gas molecules from forming while it was hot, and where there is Si they also hinder any O from bonding to C or H. The density is an input. So fast a quench leaves far more dangling bonds than a real film has, and the composition may really crystallise or unmix. VASP then calculated the cells in r²SCAN+rVV10 at one k-point, without spin. A cell counts as relaxed if no force is over 0.15 eV/Å. A learned potential proposes how the ions follow a strain or a field, and directions in which it slides are pinned. That can leave one cell's modulus a fifth too high. The moduli are Voigt's averages, an upper bound. Neighbours are counted within 0.4 Å of the sum of their covalent radii but not across four-membered rings, and their means are over the atoms other than hydrogen. The mean bond length averages each kind of bond's median, and leaves out bonds to hydrogen. The formation energy is from the elements' crystals and molecules, whose runs had their own cutoff and k-meshes, with no correction. The electrons' responses are plain r²SCAN's. The spectrum is of independent electrons on a finer mesh, with the empty bands raised by HSE06's shift. The index is at 633 nm, from ε∞ in a finite field, with that spectrum's dispersion. A defect's absorption can pull a cell's index below √ε∞.", "check_against_measurements": {"summary": "Against measurements on deposited films, at their measured densities, this method's mean error, and its root-mean-square error in a change, were: Young's modulus 15% high and 31% (9 cases, and 4 with no value); index 31% high and 76% (10 cases, and 7 with no value); dielectric constant κ 4% low and 23% (13 cases, and 1 with no value). Over amorphous materials of all sorts, they were 1% high and 2% for 50 bond lengths, and 1% high and 13% for 53 coordination numbers. The index did no better than predicting no change. No formation energy or thermal conductivity was compared.", "properties": {"Young's modulus": {"bar": "missed, with an error in a change of 31%, against a bar of 22% and 143% for predicting no change", "least_change_taken_as_resolved": "37%"}, "dielectric constant κ": {"bar": "missed, with an error in a change of 23%, against a bar of 15% and 40% for predicting no change", "least_change_taken_as_resolved": "27%"}, "mean bond length": {"bar": "missed, with an error in a change of 2.7% among films, against a bar of 2% and 22% for predicting no change", "least_change_taken_as_resolved": "4%"}, "mean coordination number": {"bar": "missed, with an error in a change of 13% (15% among films), against a bar of 10% and 69% for predicting no change", "least_change_taken_as_resolved": "17%"}}, "failed": {"refractive index": "an error in a change of 76%, against a bar of 3.5% and 18% for predicting no change"}}, "atoms_in_the_cell": {"B": 37, "C": 30, "H": 11, "N": 30}, "density_g_per_cm3": 2.895, "youngs_modulus_gpa": 412.213, "mean_coordination": 3.526, "mean_bond_length_angstrom": 1.514, "formation_energy_ev_per_atom": -0.194, "pressure_gpa": 19.385, "bulk_modulus_gpa": 286.521, "shear_modulus_gpa": 163.548, "failures": [], "structure_from_the_learned_potential": {"cubic_cell_side_angstrom": 8.809, "positions_angstrom": {"B": [[5.842, 4.288, 2.363], [2.062, 6.653, 6.427], [2.898, 8.103, 4.853], [6.022, 7.361, 2.291], [2.83, 7.824, 7.158], [1.579, 2.71, 2.676], [4.061, 0.571, 1.295], [5.568, 2.639, 8.808], [2.543, 3.153, 7.605], [0.469, 8.121, 5.287], [3.287, 5.634, 8.65], [5.411, 6.812, 0.229], [3.971, 6.02, 4.065], [4.864, 8.006, 5.8], [7.721, 1.733, 0.968], [7.765, 6.526, 8.79], [0.599, 0.048, 1.672], [1.575, 6.613, 3.541], [4.06, 0.881, 7.65], [8.215, 2.687, 3.864], [2.556, 0.549, 3.053], [2.505, 1.679, 0.834], [1.218, 6.495, 1.058], [6.71, 5.011, 6.159], [1.245, 3.1, 5.801], [8.446, 7.026, 3.198], [0.291, 5.262, 6.677], [4.764, 4.22, 4.984], [4.713, 4.617, 7.497], [6.43, 5.839, 3.906], [7.193, 7.447, 5.301], [6.62, 0.044, 0.12], [4.24, 2.813, 3.205], [2.682, 4.807, 2.199], [1.64, 1.336, 5.462], [3.494, 7.148, 1.891], [1.019, 3.765, 0.598]], "C": [[7.431, 2.081, 7.081], [5.759, 1.922, 5.001], [8.208, 3.968, 0.186], [0.39, 6.957, 8.564], [6.092, 2.039, 1.277], [8.22, 1.424, 5.948], [0.326, 5.677, 3.62], [5.999, 0.012, 2.696], [8.065, 3.423, 7.585], [2.358, 8.191, 8.582], [0.859, 8.448, 0.02], [5.148, 1.866, 7.541], [0.072, 4.793, 2.52], [4.876, 4.402, 1.107], [7.178, 0.763, 3.0], [6.747, 2.113, 3.724], [5.633, 0.624, 1.242], [1.333, 4.584, 5.804], [2.622, 5.19, 6.171], [0.143, 0.388, 7.841], [3.099, 4.57, 7.441], [7.712, 1.056, 8.263], [7.354, 5.135, 1.954], [8.502, 3.0, 1.215], [0.116, 3.32, 2.629], [5.799, 2.71, 2.585], [6.044, 2.116, 6.518], [0.238, 2.249, 5.029], [0.358, 0.381, 6.436], [4.523, 2.672, 4.671]], "H": [[8.666, 5.314, 4.492], [0.296, 3.12, 7.408], [5.166, 0.225, 3.344], [6.449, 0.023, 6.771], [3.771, 1.87, 1.5], [4.545, 6.661, 7.157], [3.732, 2.418, 5.343], [2.872, 4.368, 4.387], [1.208, 4.762, 4.76], [7.494, 0.922, 5.345], [5.497, 0.876, 4.93]], "N": [[6.696, 7.428, 8.8], [7.835, 4.606, 6.829], [4.168, 7.365, 4.737], [4.624, 6.175, 8.032], [5.335, 4.009, 8.696], [3.907, 8.631, 6.722], [2.625, 6.911, 0.59], [3.427, 8.539, 2.324], [0.81, 6.386, 7.291], [1.725, 1.317, 2.112], [3.645, 4.813, 1.069], [8.102, 0.665, 2.022], [7.103, 6.463, 2.66], [2.529, 0.654, 4.472], [4.937, 6.875, 1.532], [8.172, 7.982, 4.369], [2.943, 6.151, 2.962], [2.058, 2.826, 0.116], [1.239, 5.009, 1.498], [6.238, 8.082, 6.134], [6.908, 6.065, 5.177], [3.182, 0.575, 0.037], [0.812, 7.461, 2.311], [2.203, 2.291, 6.469], [5.276, 5.058, 3.68], [5.472, 4.394, 6.258], [2.808, 3.432, 2.895], [7.538, 5.192, 0.517], [1.656, 7.307, 4.944], [3.444, 4.956, 5.003]]}}, "structure_relaxed_by_dft": {"cubic_cell_side_angstrom": 8.809, "positions_angstrom": {"B": [[5.807, 4.29, 2.403], [2.042, 6.673, 6.39], [2.872, 8.089, 4.856], [6.004, 7.36, 2.299], [2.828, 7.87, 7.111], [1.588, 2.656, 2.673], [4.133, 0.52, 1.329], [5.589, 2.629, 0.075], [2.584, 3.087, 7.589], [0.456, 8.187, 5.216], [3.281, 5.586, 8.63], [5.403, 6.808, 0.208], [3.952, 6.04, 4.07], [4.856, 8.045, 5.763], [7.715, 1.678, 0.99], [7.733, 6.524, 8.724], [0.671, 0.014, 1.6], [1.578, 6.587, 3.526], [4.089, 0.882, 7.667], [8.189, 2.578, 3.801], [2.577, 0.496, 3.026], [2.586, 1.607, 0.859], [1.237, 6.469, 1.02], [6.693, 5.126, 6.152], [1.183, 3.113, 5.815], [8.465, 7.017, 3.105], [0.269, 5.311, 6.651], [4.745, 4.276, 4.998], [4.709, 4.616, 7.518], [6.437, 5.9, 3.904], [7.229, 7.568, 5.256], [6.671, 0.039, 0.179], [4.208, 2.791, 3.268], [2.685, 4.796, 2.212], [1.718, 1.468, 5.288], [3.508, 7.11, 1.878], [1.148, 3.603, 0.742]], "C": [[7.443, 2.109, 7.104], [5.758, 2.049, 5.074], [7.931, 3.939, 0.22], [0.381, 6.945, 8.55], [6.148, 2.03, 1.363], [8.197, 1.43, 5.945], [0.317, 5.679, 3.591], [6.073, 0.002, 2.753], [8.014, 3.506, 7.597], [2.388, 8.159, 8.555], [0.887, 8.427, 8.8], [5.147, 1.89, 7.603], [0.048, 4.769, 2.5], [4.849, 4.389, 1.139], [7.454, 0.439, 3.117], [6.685, 2.332, 3.86], [5.698, 0.593, 1.337], [1.304, 4.581, 5.829], [2.609, 5.203, 6.179], [0.096, 0.329, 7.827], [3.087, 4.526, 7.42], [7.712, 1.076, 8.261], [7.335, 5.135, 1.988], [8.504, 3.005, 1.127], [0.102, 3.286, 2.57], [5.78, 2.715, 2.68], [6.031, 2.196, 6.571], [0.266, 2.208, 4.994], [0.153, 0.243, 6.424], [4.484, 2.725, 4.738]], "H": [[8.636, 5.317, 4.455], [0.274, 3.261, 7.51], [5.291, 0.267, 3.451], [6.439, 0.051, 6.767], [3.812, 1.828, 1.556], [4.49, 6.638, 7.145], [3.72, 2.504, 5.454], [2.863, 4.365, 4.392], [1.145, 4.772, 4.788], [7.421, 1.048, 5.316], [5.528, 0.986, 4.988]], "N": [[6.676, 7.419, 8.723], [7.802, 4.699, 6.854], [4.147, 7.37, 4.733], [4.608, 6.158, 8.022], [5.344, 4.003, 8.734], [3.916, 8.669, 6.696], [2.631, 6.875, 0.554], [3.485, 8.492, 2.347], [0.797, 6.419, 7.272], [1.743, 1.264, 2.1], [3.609, 4.77, 1.068], [8.153, 0.543, 1.913], [7.112, 6.461, 2.612], [2.548, 0.644, 4.436], [4.958, 6.846, 1.515], [8.116, 8.175, 4.12], [2.942, 6.129, 2.955], [2.121, 2.747, 0.123], [1.213, 4.967, 1.46], [6.228, 8.187, 6.046], [6.956, 6.165, 5.151], [3.244, 0.509, 0.056], [0.848, 7.418, 2.254], [2.126, 2.235, 6.466], [5.3, 5.091, 3.696], [5.475, 4.454, 6.256], [2.793, 3.393, 2.922], [7.528, 5.166, 0.542], [1.613, 7.298, 4.916], [3.416, 4.975, 4.997]]}}, "run_times": ["melt and quenches on learned NEPs in LAMMPS, and an anneal on PET-MAD-S 1.6, 6 runs (108 to 111 atoms): 6,543 to 6,775 s each on 4 vCPUs (AMD EPYC).", "r²SCAN+rVV10 relaxation in VASP, 5 runs (108 to 111 atoms): 376 to 1,231 s each on 16 vCPUs (AMD EPYC, Intel Xeon).", "r²SCAN response to a field in VASP, 3 runs (109 to 111 atoms): 729 to 1,214 s each on 16 vCPUs (AMD EPYC).", "r²SCAN+rVV10 force constants in VASP, 2 runs (109 to 111 atoms): 737 to 2,155 s each on 16 vCPUs (AMD EPYC).", "r²SCAN+rVV10 elastic constants in VASP, 4 runs (108 to 111 atoms): 806 to 1,232 s each on 16 vCPUs (AMD EPYC).", "HSE06 levels in VASP, 3 runs (109 to 111 atoms): 43 to 93 s each on 16 vCPUs (AMD EPYC, Intel Xeon).", "r²SCAN optical spectrum in VASP, 3 runs (109 to 111 atoms): 192 to 445 s each on 16 vCPUs (AMD EPYC, Intel Xeon).", "r²SCAN+rVV10 force constants in VASP, with no result: 550 s on 16 vCPUs (AMD EPYC).", "r²SCAN+rVV10 elastic constants in VASP, with no result: 404 s on 16 vCPUs (AMD EPYC)."]}